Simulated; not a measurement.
{"formula": "La8Co3Ru", "space_group": "Cm", "property": "plasma frequency and Fermi velocity", "method": {"name": "r²SCAN", "program": "Our DFT code and BoltzTraP2 26.3.1", "known_error": "In our tests on 28 metals, its plasma frequencies missed the measured ones by 13% in the median and were mostly too high, most of all in the magnets Fe and FeSn, at 1.7 and 2.6 times the measured."}, "notes": ["BoltzTraP2 interpolated the bands from 1171 irreducible k-points. The sums over the Fermi surface are at 300 K, without spin–orbit coupling. The plasma frequency is Drude's, unscreened. All electrons are taken to have one mean free path λ, which isn't calculated. Correlations that make electrons heavier are left out.", "The remaining notes are on the crystal's structure and ground state.", "r²SCAN puts the magnetic metals Cr, Fe and Co too low in energy beside many of their compounds, so one that has been made can seem unstable, most of all where that element is among its competing phases."], "values": {"plasma_frequency_eV": 1.87, "rms_fermi_velocity_1e5_m_per_s": 2.36, "resistivity_times_mean_free_path_1e-16_ohm_m2": 35.9, "lowest_plasma_frequency_eV": 1.63, "highest_plasma_frequency_eV": 1.99, "resistivity_times_mean_free_path_along_best_axis_1e-16_ohm_m2": 31.7, "resistivity_times_mean_free_path_along_worst_axis_1e-16_ohm_m2": 45.5}, "structure": {"cell": {"a": 16.787, "b": 5.504, "c": 9.004, "beta": 108.14}, "sites": [["La", "2a", 0, 0, 0], ["La", "2a", 0.1021, 0, 0.6681], ["La", "2a", 0.204, 0, 0.3554], ["La", "2a", 0.3084, 0, 0.0256], ["La", "2a", 0.4244, 0, 0.6754], ["La", "2a", 0.5336, 0, 0.3197], ["La", "2a", 0.7692, 0, 0.7073], ["La", "2a", 0.879, 0, 0.3348], ["Co", "2a", 0.0519, 0, 0.3133], ["Co", "2a", 0.2539, 0, 0.7133], ["Co", "2a", 0.3567, 0, 0.303], ["Ru", "2a", 0.9485, 0, 0.7113]], "relaxed_in": "r²SCAN", "starting_structure": "a calculated one from the Alexandria database"}, "ground_state": {"method": "r²SCAN", "program": "our DFT code", "energy_above_hull_meV_per_atom": 145, "magnetic_order": "none"}, "repeats": [{"of": "a sum over the Fermi surface", "report": ["Fermi surface at 300 K, on the structure that our DFT code relaxed, by BoltzTraP2 on VASP's bands in r²SCAN without spin–orbit coupling.", "The plasma frequency is 2.00 eV at 2° from c, 1.97 along b and 1.63 at 2° from the normal to the bc plane, with a root mean square of 1.87. The root-mean-square velocity is 2.36 × 10⁵ m/s. On its own k-mesh and at 300 K, this sum has 0.79 states per eV and atom at the Fermi level.", "With one mean free path for all electrons, the resistivity times that path is 31.6 × 10⁻¹⁶ Ω m² along c, 33.3 along b and 45.4 normal to the bc plane, with a harmonic mean of 35.8.", "Each run chooses its own uniform k-mesh, which here has 4,500 points, so part of any difference from another run may be the mesh's."], "run_times": {"this_calculation": ["BoltzTraP2, band interpolation and Boltzmann transport, 4 runs (12 atoms, 8 bands): from 3 s (58 irreducible k-points) to 10 s (1,171 irreducible k-points) on 4 vCPUs (AMD EPYC), summing to 20 s."]}}], "notes_on_the_results": {"notes": ["The plasma frequency is 1.99 eV along c, 1.97 along b and 1.63 normal to the bc plane, with a root mean square of 1.87. On their own k-mesh, these sums have 0.79 states per eV and atom at the Fermi level.", "The resistivity times λ is 31.7 × 10⁻¹⁶ Ω m² along c, 33.3 along b and 45.5 normal to the bc plane, with a harmonic mean of 35.9."]}, "run_times": {"this_property": ["Our DFT code, r²SCAN single point with band energies, 7 runs (12 atoms, 135 k-points): from 37 s (bands at 58 k-points) to 2.3 min (bands at 1,171 k-points) on 16 vCPUs, summing to 8.7 min.", "BoltzTraP2, band interpolation and Boltzmann transport, 4 runs (12 atoms, 8 bands): from 2 s (58 irreducible k-points) to 8 s (1,171 irreducible k-points) on 4 vCPUs (AMD EPYC), summing to 16 s.", "Together these used 2.3 vCPU-hours."]}}